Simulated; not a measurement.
{"formula": "YTi2Ge2", "space_group": "I4/mmm", "property": "optical response and colour of a metal", "method": {"name": "r²SCAN", "program": "dft", "known_error": "In our tests on 21 metals, its reflectance near 633 nm missed the measured one by 4 percentage points in the median, but by 19 to 28 in copper, TiN and AuAl₂, and in an earlier test by 38 in VN."}, "notes": ["The spectrum is that of independent particles, without local fields or spin–orbit coupling. The free electrons' damping isn't calculated, but taken as 0.1 eV. The transitions between bands are smeared by 0.1 eV, and their lifetimes, which would smooth peaks and dips, are left out.", "A reflectance is a flat surface's at normal incidence, and the colour is that of its mirror reflection in daylight. They and ε are means over polarisations. The film is free-standing and has that mean ε, and the sunlight is AM1.5G. The sphere is far smaller than the wavelength, and a value for a range is a mean over photon energy.", "These are the figures of the magnetic order that is given, and can change much with that order. The plasma energy and colour can be far off if the moments are false.", "The lowest plasmon is taken as the first energy at which ε₁ rises through zero with an ε₂ under 2, or under 5 if that zero is sharp. The strongest peak of energy loss can lie far higher. Over 8 eV ε₁ often grazes zero, so the plasmon can be many eV wide, and another zero could have counted. Its energy hasn't been tested against measurement.", "The remaining notes are on the crystal's structure and ground state.", "r²SCAN can give a metal moments that are too large, or that the real one lacks, and can choose the wrong order."], "values": {"unscreened_plasma_energy_of_free_electrons_eV": 3.09, "least_unscreened_plasma_energy_over_polarisations_eV": 2.56, "polarisation_of_plasmon_and_onset": "across c", "lowest_plasmon_eV": 16.38, "interband_onset_eV": null, "reflectance_percent": {"450 nm": 45, "550 nm": 49, "633 nm": 48, "650 nm": 48}, "permittivity_at_633_nm": {"ε1": 8.0, "ε2": 19}, "interband_ε2": {"0.5 eV": 24, "0.75 eV": 20, "1 eV": 21, "1.25 eV": 19, "1.5 eV": 17, "2 eV": 19, "3 eV": 12, "5 eV": 12}, "colour_CIELAB": {"L*": 75, "a*": -2, "b*": 4, "C*": 4}, "sunlight_absorbed_by_an_opaque_piece_percent": 52, "daylight_through_a_10_nm_film_percent": 25, "width_of_hyperbolic_range_eV": 0.0, "absorption_of_a_small_sphere_in_water_um2_per_um3": {"400 to 700 nm": 15, "700 to 1350 nm": 5.3}, "mean_interband_ε2_from_800_to_2500_nm": 20}, "structure": {"cell": {"a": 4.058, "c": 11.721}, "sites": [["Y", "2a", 0, 0, 0], ["Ti", "4d", 0, 0.5, 0.25], ["Ge", "4e", 0, 0, 0.3932]], "relaxed_in": "r²SCAN", "starting_structure": "a calculated one from the Open Quantum Materials Database"}, "ground_state": {"method": "r²SCAN", "program": "dft", "energy_above_hull_meV_per_atom": 70, "magnetic_order": "antiferromagnetic"}, "notes_on_the_results": {"notes": ["The free electrons' plasma energy is 3.09 eV (3.3 across c and 2.6 along c). The plasmon is given for light polarised across c, where the crystal conducts best. That polarisation's ε₁ first rises through zero at 0.66 eV, but with an ε₂ of 13 that is too damped to count as a plasmon. The lowest zero that is sharp, or has little loss, is the plasmon at 16.38 eV.", "Up to 8 eV, the mean ε₂ of the transitions between bands has a local peak of 12 at 4.9 eV. For light polarised across c, the ε₂ of the transitions between bands is already over 1 at 0.3 eV, the lowest energy that is looked at, so no onset is given. A clear window, in which it stays under 1 just above the plasmon, is looked for only where the plasmon lies under 5 eV.", "The absorption of a small sphere of it in water has no strong, clear peak between 0.5 and 5 eV, but rises to 39 μm² per μm³ by 5 eV. The sphere's plasmon needs ε₁ near −3.5 and a small ε₂.", "From 5.01 eV to 5.85 eV, ε₁ is negative for one polarisation and positive for another, and that is the widest of several such stretches. But to count as hyperbolic it has to be larger in size than ε₂ in both, and no such range is 0.05 eV wide. Within that stretch it comes nearest at 5.59 eV, where ε is −2.0 + 8.4i across c and 2.7 + 12i along c."]}, "run_times": {"this_property": ["r²SCAN single point with independent-particle optics (10 atoms, 576 k-points, 151 bands, k·p interpolation between the k-points, spin-polarised): 2.4 min on 16 vCPUs (Intel Xeon)."]}}